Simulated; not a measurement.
{"formula": "LiAuI2", "space_group": "R-3m", "property": "effective masses", "method": {"name": "r²SCAN+rVV10 without spin–orbit coupling or phonons, as the bare bands' conductivity masses, averaged over each edge's carriers at 300 K", "program": "The DFT code and BoltzTraP2 26.3.1", "known_error": "In our tests against HSE06 with spin–orbit coupling, r²SCAN's mean masses were 8% off for the electrons of 12 semiconductors and 13% off for the holes of nine, which were mostly too light."}, "notes": ["A carrier's mass is the harmonic mean over directions.", "The distance to the next band is the least at one k-point, among the states within 0.1 eV of the edge.", "Spin–orbit coupling on its heavy atoms can change the masses markedly.", "Coordinates of k are in the reciprocal axes of the conventional cell.", "The remaining notes are on the crystal's structure and ground state.", "In our tests on compounds of Rh, Ir, Pd, Pt or Au with oxygen or a halogen, the gap in r²SCAN+rVV10 was typically 30 to 50% narrower than HSE06's, which may itself be too wide.", "With spin–orbit coupling a gap in r²SCAN+rVV10 is usually too narrow, so it needn't be nearer the real one than the gap without."], "structure": {"cell": {"a": 4.298, "c": 24.685}, "sites": [["Li", "3a", 0, 0, 0], ["Au", "3b", 0, 0, 0.5], ["I", "6c", 0, 0, 0.3965]], "relaxed_in": "r²SCAN+rVV10", "starting_structure": "a calculated one from the Alexandria database"}, "values": {"electron_mass_mₑ": 0.35, "electron_masses_by_direction_mₑ": {"in the ab plane": 1.3, "along c": 0.14}, "electron_density_of_states_mass_mₑ": 0.6, "effective_density_of_conduction_states_at_300_K_per_cm3": 1.2e+19, "conduction_bottom_at": "Γ", "distance_to_the_next_conduction_band_eV": 2.64, "hole_mass_mₑ": 1.0, "hole_masses_by_direction_mₑ": {"in the ab plane": 1.1, "along c": 0.96}, "hole_density_of_states_mass_mₑ": 3.9, "effective_density_of_valence_states_at_300_K_per_cm3": 2e+20, "valence_top_at": "near k = (0, 0.13, 1.17)", "distance_to_the_next_valence_band_eV": 0.0}, "ground_state": {"method": "r²SCAN+rVV10", "program": "dft", "energy_above_hull_meV_per_atom": 104, "magnetic_order": "none"}, "run_times": {"this_property": ["r²SCAN+rVV10 single point with band energies, 5 runs (4 atoms, 81 k-points): from 8 s (bands at 50 k-points) to 20 s (bands at 253 k-points) on 4 vCPUs (Intel Xeon), summing to 72 s.", "r²SCAN+rVV10 single point with band energies, 2 runs (4 atoms, 81 k-points, bands at 320 k-points): 7 to 14 s each on 16 vCPUs (Intel Xeon).", "BoltzTraP2, band interpolation and Boltzmann transport (4 atoms, 3 bands, 745 irreducible k-points): 27 s on 4 vCPUs (Intel Xeon).", "Together these used 12 vCPU-minutes."]}}